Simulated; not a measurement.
{"material": "amorphous SiO₂/largely crystalline HfO₂ with an oxide layer of 75% Li and 25% Mo", "family": "dipole layers between amorphous silica and largely crystalline hafnia", "design": {"dopant": "Mo", "codopant": "Li", "share": 75}, "added_cations_1e14_per_cm2": {"Li": 5.44, "Mo": 1.81}, "method": "Learned potentials made this structure. NEP89 quenched the two films, and PET-MAD relaxed them, and then, with every mass set to 25 u, melted the middle of the stack at 5000 K, held it at 3200 K for 4.5 ps, cooled it to 1400 K in 9 ps and then to 100 K, and relaxed it. r²SCAN at 500 eV (PAW, Γ point, dipole correction) then relaxed it for up to 12 steps, towards 0.12 eV/Å. Atoms tagged 0 stayed where the potentials put them, and those tagged 2 moved as one body. The undoped stacks' and crystalline oxides' values were calculated beforehand in the DFT code, with the same PAW files. A threshold shift is the vacuum step of a blank, which is the same stack with a layer of HfO₂, less this stack's.", "check_against_measurements": "This method missed its check: for six elements, differences between mean shifts were 0.32 V off, where 0.25 was allowed and predicting no change gives 0.44. That supports a large change's direction, and not its size. The other quantities are unchecked. No measured shift was compared for Li. No measured shift was compared for Mo.", "limits": "There is no silicon channel, gate metal or fixed charge, and the layer was put at the interface by hand. The potentials have no explicit long-range electrostatics. PET-MAD's energies favour large dipoles more than r²SCAN's do, so it probably exaggerates differences between layers. The slab's free faces can set its gap. The melt's height is fixed by an assumed volume for each oxide, which the added thickness mostly repeats.", "note": "This is one small glass. Its step scatters from glass to glass by 0.6 to 1.2 V, depending on the layer, so only the mean of many is a prediction. A state's shares are as the DFT code divides it among the atoms, and another division would give other shares.", "zero_of_the_shifts": "The blank only adds HfO₂ to HfO₂, which should shift nothing, yet its vacuum step lies 0.26 ± 0.05 V from that of the stack with no layer, for an unknown cause. So the zero of these shifts is unsure by about that much, and those from the blank were mostly more negative than the measured ones.", "threshold_shift_of_all_cells_V": {"mean": -0.818, "standard_error": 0.082, "cells": 128, "mean_from_the_stack_with_no_layer": -0.553}, "r2SCAN": {"vacuum_step_hafnia_less_silica_eV": 0.614, "slab_gap_eV": 1.661, "highest_filled_state_shares": {"O": 0.95, "Si": 0.0, "Hf": 0.05, "Li": 0.0, "Mo": 0.0}, "lowest_empty_state_shares": {"O": 0.37, "Si": 0.02, "Hf": 0.02, "Li": 0.01, "Mo": 0.59}, "threshold_shift_V": -1.53, "largest_force_left_eV_per_angstrom": 0.076, "dopants": {"Li": {"effective_coordination_number": 3.19, "oxygen_bond_angstrom": 1.946, "share_of_its_oxygens_on_Si": 0.58, "share_of_its_oxygens_on_Hf": 0.42}, "Mo": {"effective_coordination_number": 3.88, "oxygen_bond_angstrom": 1.789, "share_of_its_oxygens_on_Si": 0.33, "share_of_its_oxygens_on_Hf": 0.44}}, "Si_O_Si_bridges": 43, "oxygens_on_one_Si": 10, "O_O_bonds": 0}, "structure_from_the_learned_potentials": {"cell_angstrom": [10.5, 10.5, 29.0], "elements": "O O O O O O O O O O Si O O Si O Si O Si Si Si O O Si O Si Si O O O O O O O O O Si Si Si Si O O O O Si Si Si Si O O O O O O Si O Si Si Si O Si Si O O O Si O O O O O O O O O Hf O O Hf O O O O Hf Hf O Hf Hf O O O O O O O Hf Hf Hf O O O Hf O O O O Hf O O O O O Hf Hf O O O O Hf O O O Hf Hf O O Hf Hf O O O Hf O Hf O O Hf Hf O Hf O Hf O O O Li Li O Mo Li O Mo O Li O O O O Li O O Li", "tags": "11111101011001100110110011000111111010000000110010101101010001010100000021221212222211112112111112211221111222121222221121212211222221111121221111111111111111111", "positions_angstrom": [[1.806, 6.03, 11.767], [6.592, 6.262, 12.967], [9.442, 9.921, 11.057], [1.305, 0.501, 10.323], [9.822, 5.352, 11.446], [0.276, 5.62, 13.866], [4.453, 9.65, 7.081], [7.892, 9.795, 15.231], [8.537, 1.467, 6.632], [8.464, 7.358, 10.496], [3.329, 5.887, 12.25], [7.376, 3.233, 5.319], [0.946, 4.693, 7.321], [3.882, 2.936, 12.328], [5.767, 0.365, 11.057], [6.876, 3.673, 9.243], [5.668, 2.308, 6.844], [5.686, 1.358, 12.347], [1.305, 2.144, 10.626], [7.638, 4.477, 6.36], [7.522, 4.747, 10.307], [7.03, 2.107, 9.672], [7.037, 1.801, 6.105], [3.736, 7.984, 9.14], [0.011, 1.58, 14.849], [10.447, 10.292, 9.811], [4.227, 7.091, 6.733], [0.634, 2.072, 6.913], [2.06, 8.692, 7.214], [10.346, 7.776, 12.288], [3.66, 4.41, 12.954], [4.198, 5.947, 10.876], [4.251, 1.554, 13.214], [0.02, 2.461, 11.48], [3.634, 6.937, 13.418], [10.15, 5.696, 7.345], [4.241, 8.05, 14.483], [1.544, 3.213, 7.65], [5.978, 0.838, 9.492], [6.539, 0.26, 5.728], [0.088, 8.867, 9.047], [5.784, 6.479, 8.71], [7.687, 3.846, 7.858], [4.573, 2.698, 7.97], [6.402, 7.801, 12.578], [4.884, 7.11, 9.945], [0.469, 8.68, 7.465], [9.09, 5.178, 6.22], [5.738, 7.937, 11.048], [5.279, 3.87, 8.885], [5.528, 8.628, 13.67], [10.352, 9.984, 6.689], [2.708, 2.53, 11.371], [9.025, 8.419, 11.603], [9.738, 0.863, 8.819], [0.337, 6.23, 12.407], [5.798, 6.813, 7.102], [8.815, 5.797, 10.256], [4.536, 1.378, 8.926], [9.944, 0.983, 7.219], [3.575, 8.362, 7.551], [7.791, 8.674, 12.58], [6.461, 5.6, 6.274], [8.149, 10.423, 18.022], [6.073, 9.755, 6.944], [6.83, 1.074, 13.402], [9.519, 5.755, 8.838], [6.605, 8.215, 6.792], [3.15, 3.108, 7.31], [6.627, 10.364, 8.36], [1.504, 2.949, 9.238], [10.481, 7.232, 6.948], [4.614, 1.378, 21.863], [9.83, 8.071, 19.415], [1.112, 8.099, 23.253], [1.109, 9.353, 21.67], [7.61, 5.351, 17.823], [6.361, 5.514, 22.152], [1.159, 5.231, 17.665], [1.114, 6.628, 21.865], [6.36, 4.14, 23.623], [8.108, 9.355, 21.67], [9.862, 5.516, 22.153], [4.614, 2.847, 23.254], [6.752, 1.589, 16.263], [1.213, 4.22, 19.43], [9.83, 1.102, 18.304], [9.872, 4.926, 19.946], [8.111, 6.63, 21.863], [9.086, 4.608, 15.707], [8.467, 2.484, 18.722], [1.115, 4.102, 21.673], [7.454, 6.86, 15.472], [0.906, 10.186, 17.814], [1.713, 9.657, 15.911], [1.078, 9.012, 19.554], [6.553, 1.278, 18.483], [2.864, 1.7, 23.68], [2.861, 4.141, 23.631], [9.504, 1.378, 16.161], [7.955, 4.318, 19.436], [9.857, 1.701, 23.68], [2.864, 6.951, 23.681], [4.716, 0.666, 18.233], [6.728, 8.055, 18.549], [0.769, 4.776, 15.624], [7.997, 4.213, 13.296], [6.361, 9.391, 23.628], [8.112, 1.383, 21.854], [4.612, 6.63, 21.861], [2.633, 0.039, 19.958], [9.859, 0.265, 22.154], [4.622, 4.465, 19.538], [6.36, 6.949, 23.68], [9.862, 6.951, 23.679], [4.618, 9.354, 21.668], [4.609, 4.102, 21.672], [2.861, 0.265, 22.153], [2.45, 7.896, 18.708], [0.864, 2.38, 18.618], [1.111, 1.378, 21.87], [2.805, 1.249, 18.351], [4.613, 8.099, 23.252], [9.895, 0.099, 20.032], [2.862, 9.392, 23.622], [8.112, 2.849, 23.249], [6.34, 6.689, 17.235], [6.358, 5.438, 20.122], [8.112, 4.107, 21.667], [6.366, 1.698, 23.677], [8.111, 8.1, 23.254], [9.86, 4.143, 23.624], [6.364, 0.262, 22.152], [2.794, 5.353, 20.052], [2.762, 0.812, 16.402], [2.778, 6.564, 17.232], [8.124, 9.077, 19.536], [6.146, 4.484, 15.39], [1.112, 2.851, 23.257], [6.558, 0.056, 20.062], [2.863, 5.513, 22.157], [9.857, 9.392, 23.625], [9.24, 1.701, 13.812], [6.08, 3.081, 19.188], [9.672, 3.658, 12.627], [3.868, 0.68, 14.912], [0.898, 2.894, 14.987], [7.646, 5.154, 14.788], [4.322, 5.013, 14.927], [5.46, 2.919, 11.762], [7.829, 0.943, 15.038], [1.577, 7.698, 16.095], [6.633, 4.625, 12.092], [3.325, 9.348, 14.701], [0.7, 0.168, 14.548], [4.616, 5.749, 17.94], [3.234, 3.114, 18.911], [4.655, 9.723, 19.74], [2.662, 5.179, 15.626], [4.539, 7.312, 15.911], [9.351, 1.147, 12.042]]}, "structure_after_r2SCAN": {"cell_angstrom": [10.5, 10.5, 29.0], "elements": "O O O O O O O O O O Si O O Si O Si O Si Si Si O O Si O Si Si O O O O O O O O O Si Si Si Si O O O O Si Si Si Si O O O O O O Si O Si Si Si O Si Si O O O Si O O O O O O O O O Hf O O Hf O O O O Hf Hf O Hf Hf O O O O O O O Hf Hf Hf O O O Hf O O O O Hf O O O O O Hf Hf O O O O Hf O O O Hf Hf O O Hf Hf O O O Hf O Hf O O Hf Hf O Hf O Hf O O O Li Li O Mo Li O Mo O Li O O O O Li O O Li", "tags": "11111101011001100110110011000111111010000000110010101101010001010100000021221212222211112112111112211221111222121222221121212211222221111121221111111111111111111", "positions_angstrom": [[1.73, 5.962, 11.767], [6.432, 6.236, 12.923], [9.386, 9.899, 11.037], [1.276, 0.501, 10.334], [9.769, 5.327, 11.429], [0.124, 5.574, 13.857], [4.453, 9.65, 7.081], [7.757, 9.703, 15.108], [8.537, 1.467, 6.632], [8.43, 7.357, 10.466], [3.265, 5.878, 12.229], [7.376, 3.233, 5.319], [0.946, 4.693, 7.321], [3.766, 2.931, 12.349], [5.706, 0.336, 11.023], [6.876, 3.673, 9.243], [5.668, 2.308, 6.844], [5.555, 1.331, 12.308], [1.193, 2.147, 10.619], [7.638, 4.477, 6.36], [7.491, 4.757, 10.29], [7.03, 2.106, 9.682], [7.037, 1.801, 6.105], [3.736, 7.984, 9.14], [-0.118, 1.444, 14.721], [10.423, 10.284, 9.824], [4.227, 7.091, 6.733], [0.634, 2.072, 6.913], [2.06, 8.692, 7.214], [10.293, 7.746, 12.282], [3.63, 4.425, 12.953], [4.133, 5.941, 10.848], [4.14, 1.53, 13.201], [-0.172, 2.431, 11.349], [3.5, 6.987, 13.348], [10.15, 5.696, 7.345], [4.167, 8.013, 14.46], [1.544, 3.213, 7.65], [5.978, 0.838, 9.492], [6.539, 0.26, 5.728], [0.088, 8.867, 9.047], [5.784, 6.479, 8.71], [7.687, 3.846, 7.858], [4.573, 2.698, 7.97], [6.325, 7.778, 12.564], [4.86, 7.096, 9.944], [0.469, 8.68, 7.465], [9.09, 5.178, 6.22], [5.696, 7.953, 11.022], [5.279, 3.87, 8.885], [5.446, 8.613, 13.645], [10.352, 9.984, 6.689], [2.507, 2.578, 11.482], [8.976, 8.4, 11.6], [9.738, 0.863, 8.819], [0.267, 6.192, 12.409], [5.798, 6.813, 7.102], [8.785, 5.797, 10.246], [4.536, 1.378, 8.926], [9.944, 0.983, 7.219], [3.575, 8.362, 7.551], [7.732, 8.625, 12.566], [6.461, 5.6, 6.274], [7.904, 10.235, 17.895], [6.073, 9.755, 6.944], [6.734, 1.062, 13.314], [9.519, 5.755, 8.838], [6.605, 8.215, 6.792], [3.15, 3.108, 7.31], [6.627, 10.364, 8.36], [1.504, 2.949, 9.238], [10.481, 7.232, 6.948], [4.336, 1.19, 21.749], [9.592, 7.904, 19.277], [0.834, 7.911, 23.139], [0.831, 9.164, 21.556], [7.363, 5.097, 17.696], [6.082, 5.326, 22.039], [0.924, 5.101, 17.573], [0.836, 6.439, 21.751], [6.082, 3.951, 23.509], [7.83, 9.166, 21.556], [9.583, 5.328, 22.039], [4.335, 2.659, 23.141], [6.568, 1.451, 16.156], [0.941, 4.049, 19.347], [9.574, 0.926, 18.191], [9.595, 4.729, 19.825], [7.833, 6.442, 21.749], [8.94, 4.342, 15.633], [8.186, 2.278, 18.592], [0.836, 3.913, 21.559], [7.358, 6.685, 15.432], [0.693, 10.028, 17.704], [1.541, 9.563, 15.815], [0.823, 8.856, 19.459], [6.281, 1.082, 18.366], [2.585, 1.511, 23.566], [2.583, 3.952, 23.517], [9.375, 1.242, 16.044], [7.682, 4.097, 19.338], [9.578, 1.513, 23.566], [2.585, 6.763, 23.567], [4.438, 0.489, 18.058], [6.523, 7.85, 18.461], [0.621, 4.607, 15.556], [7.88, 4.187, 13.182], [6.083, 9.203, 23.514], [7.834, 1.194, 21.74], [4.333, 6.441, 21.747], [2.373, -0.115, 19.856], [9.581, 0.077, 22.04], [4.363, 4.279, 19.444], [6.082, 6.76, 23.566], [9.583, 6.762, 23.565], [4.339, 9.166, 21.554], [4.33, 3.914, 21.558], [2.583, 0.077, 22.039], [2.237, 7.743, 18.67], [0.579, 2.233, 18.51], [0.832, 1.189, 21.756], [2.533, 1.106, 18.258], [4.335, 7.91, 23.139], [9.634, -0.079, 19.914], [2.584, 9.204, 23.508], [7.833, 2.661, 23.135], [6.14, 6.493, 17.162], [6.094, 5.248, 20.0], [7.833, 3.918, 21.553], [6.088, 1.51, 23.564], [7.832, 7.911, 23.14], [9.582, 3.954, 23.51], [6.086, 0.074, 22.038], [2.532, 5.189, 19.926], [2.442, 0.804, 16.287], [2.548, 6.401, 17.223], [7.89, 8.911, 19.434], [5.995, 4.327, 15.26], [0.833, 2.662, 23.143], [6.275, -0.135, 19.931], [2.584, 5.324, 22.044], [9.578, 9.204, 23.511], [9.108, 1.622, 13.71], [5.807, 2.869, 19.116], [9.561, 3.605, 12.602], [3.776, 0.661, 14.995], [0.776, 2.758, 14.824], [7.527, 4.999, 14.747], [4.208, 5.071, 14.95], [5.309, 2.878, 11.695], [7.694, 0.853, 14.956], [1.508, 7.597, 16.014], [6.483, 4.622, 12.057], [3.287, 9.318, 14.774], [0.524, 0.008, 14.403], [4.392, 5.57, 17.831], [2.952, 2.953, 18.818], [4.353, 9.554, 19.632], [2.494, 5.033, 15.561], [4.466, 7.135, 15.798], [9.08, 1.175, 11.916]]}, "run_times": ["melt and quench of 2 cells with the learned potential PET-MAD, 64 runs (161 atoms): 2,026 to 5,312 s each on 4 vCPUs (AMD EPYC, Intel Xeon).", "r²SCAN relaxation, 128 runs (161 atoms): 101 to 1,311 s each on 16 vCPUs (AMD EPYC, Intel Xeon).", "HSE06 single point, 4 runs (161 atoms): 416 to 1,036 s each on 16 vCPUs (AMD EPYC, Intel Xeon)."]}